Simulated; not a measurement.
{"formula": "K2MnCl4F2", "space_group": "C2/m", "property": "Bader charges", "method": {"name": "r²SCAN+U (U = 1.7 eV on Mn), with Bader's analysis of the density", "program": "our DFT code", "known_error": "In our tests on over 100 crystals, our DFT code's and VASP's mean charges of an element differed by 0.01 e in the median, and by about 0.3 e at most, in perchlorates, where our DFT code's match a calculation with all the electrons."}, "notes": ["A Bader charge is not an oxidation state: in a salt it's usually smaller, and in an alloy it also counts how the atoms share the space.", "Our own script averages the atoms' charges, and gives any maximum of the density on a bond between two like atoms of a non-metal or metalloid to those atoms.", "The remaining notes are on the crystal's structure and ground state.", "In our tests on five chlorides and bromides, the gap in r²SCAN with a U was up to 1.5 eV too narrow. We have tested no fluoride, whose gap may be several eV too narrow.", "r²SCAN+U can choose the wrong magnetic order, or give one to a crystal that really has none."], "values": {"mean_charges_e": {"K": 0.89, "Mn": 1.88, "Cl": -0.57, "F": -0.69}, "mean_basin_volumes_Å3": {"K": 20.8, "Mn": 7.6, "Cl": 30.3, "F": 16.9}}, "structure": {"cell": {"a": 11.303, "b": 6.782, "c": 6.779, "beta": 127.73}, "sites": [["K", "4i", 0.2497, 0, 0.7048], ["Mn", "2a", 0, 0, 0], ["Cl", "8j", 0.0306, 0.2389, 0.7947], ["F", "4i", 0.1982, 0, 0.2543]], "relaxed_in": "r²SCAN+U (U = 1.7 eV on Mn)", "starting_structure": "a calculated one from the Alexandria database"}, "ground_state": {"method": "r²SCAN+U", "program": "our DFT code", "energy_above_hull_meV_per_atom": 21, "magnetic_order": "antiferromagnetic"}, "run_times": {"this_property": ["Our DFT code, r²SCAN+U single point with Bader charges (18 atoms, 96 k-points, spin-polarised): 23 s on 16 vCPUs (AMD EPYC)."]}}